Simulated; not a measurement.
{"series": "Core levels of the products of the adsorption of the hydrides of Ge, As, Se and Br on bare W(110)", "what_changes": "the element", "about": "These values are gathered from the members' own records, and the series may have further members that aren't given here. A pair of members is compared in the methods that have both. The methods disagree on it if two put it in opposite orders, each by more than any stated margin, and it's otherwise too close to tell if one is within that margin. Signs are counted likewise. A percentage is null where the mean size is within the margin. Agreement between methods doesn't show that they're right.", "quantities": [{"quantity": "shift of the named atom's line from the free molecule's, in eV", "methods_and_checks": ["Plane-wave PAW DFT in VASP 6.6.1, as the difference of total energies with and without a core hole, corrected on a surface for the hole's periodic images. Each functional takes the same structure, which r²SCAN+rVV10 in our DFT code relaxed, mostly from a learned potential's proposal. Each element's binding energies are tied to one measured line, so the functionals' agreement on their size shows little, and it's their changes between members that test them. The runs have a frozen core, and on our test molecules r²SCAN's 2p shifts of Al, Si, P and S were on average 6 to 7% larger than all-electron PySCF's, by up to 0.6 eV, and some metals' were off by as large a share or more. A small shift whose initial- and final-state parts nearly cancel can be off by a larger one. A member with unlike atoms of an element gives the sort that its note names. Unless the quantity names an element, that atom can be of another element from one member to the next, as the one that binds comes first. Outside metals each face has its own zero, its vacuum level, so a change of binding energy between faces includes that of their potentials, and spectra wouldn't show it as it stands. Members can differ in their site and coverage, and their own records have the known errors."], "members": [{"member": "GeH4", "note": "3d5/2 of Ge in GeH, bonded to H, and to 4 W of the surface; counted from free GeH4's Ge bonded to 4 H; its sort is unchecked against measurements", "r²SCAN": -3.46, "RPBE": -3.52, "PBEsol": -3.27}, {"member": "AsH3", "note": "3d5/2 of As, bonded to 4 W of the surface; counted from free AsH3's As bonded to 3 H; its sort is unchecked against measurements", "r²SCAN": -3.84, "RPBE": -3.89, "PBEsol": -3.59}, {"member": "H2Se", "note": "3d5/2 of Se, bonded to 4 W of the surface; counted from free H2Se's Se bonded to 2 H; its sort is unchecked against measurements", "r²SCAN": -3.2, "RPBE": -3.3, "PBEsol": -3.03}, {"member": "HBr", "note": "3d5/2 of Br, bonded to 3 W of the surface; counted from free HBr's Br bonded to H; its sort is unchecked against measurements", "r²SCAN": -2.58, "RPBE": -2.74, "PBEsol": -2.52}], "agreement": {"margin": 0.1, "all methods": {"on_each_member's_sign": {"agree": 4, "disagree": 0}, "on_each_pair's_order": {"agree": 6, "disagree": 0}}, "RPBE against r²SCAN": {"on_each_member's_sign": {"agree": 4, "disagree": 0}, "on_each_pair's_order": {"agree": 6, "disagree": 0}, "mean_difference": -0.0925, "mean_absolute_difference_as_percent_of_the_mean_size": 2.8, "mean_absolute_difference_in_changes_between_members_as_percent_of_their_mean_size": 9.2}, "PBEsol against r²SCAN": {"on_each_member's_sign": {"agree": 4, "disagree": 0}, "on_each_pair's_order": {"agree": 6, "disagree": 0}, "mean_difference": 0.168, "mean_absolute_difference_as_percent_of_the_mean_size": 5.1, "mean_absolute_difference_in_changes_between_members_as_percent_of_their_mean_size": 14.6}}}, {"quantity": "shift from the substrate's own line, of a surface atom that the species has changed, in eV", "methods_and_checks": ["Plane-wave PAW DFT in VASP 6.6.1, as the difference of total energies with and without a core hole, corrected on a surface for the hole's periodic images. Each functional takes the same structure, which r²SCAN+rVV10 in our DFT code relaxed, mostly from a learned potential's proposal. Each element's binding energies are tied to one measured line, so the functionals' agreement on their size shows little, and it's their changes between members that test them. The runs have a frozen core, and on our test molecules r²SCAN's 2p shifts of Al, Si, P and S were on average 6 to 7% larger than all-electron PySCF's, by up to 0.6 eV, and some metals' were off by as large a share or more. A small shift whose initial- and final-state parts nearly cancel can be off by a larger one. A member with unlike atoms of an element gives the sort that its note names. Unless the quantity names an element, that atom can be of another element from one member to the next, as the one that binds comes first. Outside metals each face has its own zero, its vacuum level, so a change of binding energy between faces includes that of their potentials, and spectra wouldn't show it as it stands. Members can differ in their site and coverage, and their own records have the known errors."], "members": [{"member": "GeH4", "note": "4f7/2 of surface W bonded to H and 10 W, and to Ge of the species; its sort is unchecked against measurements", "r²SCAN": -0.22, "RPBE": -0.22, "PBEsol": -0.22}, {"member": "AsH3", "note": "4f7/2 of surface W bonded to H and 10 W, and to As of the species; its sort is unchecked against measurements", "r²SCAN": -0.08, "RPBE": -0.1, "PBEsol": -0.11}, {"member": "H2Se", "note": "4f7/2 of surface W bonded to 10 W, and to Se of the species; its sort is unchecked against measurements", "r²SCAN": -0.14, "RPBE": -0.16, "PBEsol": -0.15}, {"member": "HBr", "note": "4f7/2 of surface W bonded to H and 10 W, and to Br of the species; its sort is unchecked against measurements", "r²SCAN": -0.02, "RPBE": -0.03, "PBEsol": -0.02}], "agreement": {"margin": 0.1, "all methods": {"on_each_member's_sign": {"agree": 2, "disagree": 0, "too_close_to_tell": 2}, "on_each_pair's_order": {"agree": 3, "disagree": 0, "too_close_to_tell": 3}}, "RPBE against r²SCAN": {"on_each_member's_sign": {"agree": 2, "disagree": 0, "too_close_to_tell": 2}, "on_each_pair's_order": {"agree": 3, "disagree": 0, "too_close_to_tell": 3}, "mean_difference": -0.0125, "mean_absolute_difference_as_percent_of_the_mean_size": 10.9, "mean_absolute_difference_in_changes_between_members_as_percent_of_their_mean_size": 10.6}, "PBEsol against r²SCAN": {"on_each_member's_sign": {"agree": 2, "disagree": 0, "too_close_to_tell": 2}, "on_each_pair's_order": {"agree": 3, "disagree": 0, "too_close_to_tell": 3}, "mean_difference": -0.01, "mean_absolute_difference_as_percent_of_the_mean_size": 8.7, "mean_absolute_difference_in_changes_between_members_as_percent_of_their_mean_size": 15.2}}}]}